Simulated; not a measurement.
{"formula": "K2Bi2SnS6", "space_group": "C2/m", "property": "orbital make-up of the electronic states", "method": {"name": "r²SCAN+rVV10, with Löwdin's projections of the states", "program": "our DFT code", "known_error": "In our tests on 61 crystals, our DFT code and VASP agreed within 0.05 eV on a centre and 1 point on a share nine times in ten, but another choice of orbitals often changes a share by 10 to 60% of itself, and typically moves a centre by 0.1 eV, or by 0.3 for an early metal's d and 0.7 for a metal's p."}, "notes": ["Our DFT code projects the states on free atoms' orbitals, made orthogonal by Löwdin's method, and our own script averages over energy, so counts and shares are approximate.", "A shell's centre is the mean energy of the middle 80% of its filled states, over all its element's atoms, and its marks are the means around their 10% and 90% points. Its count includes its share of the bonds, so a formally empty shell has one too.", "Energies are from the valence-band top, and states are counted down to −17 eV. A shell may have gaps between its marks, so its centre is a mean and needn't be a level. Weight in a distant band can pull a mark far out, and the centre too.", "The shares of the highest filled and the lowest empty state are means over any states that are degenerate with them. Those within 0.3 eV can differ, since a flatter band nearby can outweigh that state.", "The rest of the states lies in shells that aren't named, such as most elements' outer s, or in no orbital, as between the atoms. Most metals' empty p shells aren't projected on, so their neighbours' counts and shares take in part of that weight.", "These states are calculated without spin–orbit coupling, which would split Bi 6p and Sn 5p.", "The remaining notes are on the crystal's structure and ground state.", "With spin–orbit coupling a gap in r²SCAN+rVV10 is usually too narrow, so it needn't be nearer the real one than the gap without."], "caution": "The crystal's structure or ground state is in some doubt; see the notes after the results.", "values": {"filled_shells": {"K 3p": {"electrons_per_atom": 6.0, "centre_eV": -13.43, "lower_mark_eV": -13.6, "upper_mark_eV": -13.0}, "Bi 6s": {"electrons_per_atom": 2.0, "centre_eV": -9.7, "lower_mark_eV": -13.4, "upper_mark_eV": -2.2}, "Bi 6p": {"electrons_per_atom": 2.2, "centre_eV": null, "lower_mark_eV": null, "upper_mark_eV": -2.2}, "Sn 5s": {"electrons_per_atom": 1.2, "centre_eV": -7.94, "lower_mark_eV": -13.6, "upper_mark_eV": -6.4}, "Sn 5p": {"electrons_per_atom": 2.0, "centre_eV": null, "lower_mark_eV": null, "upper_mark_eV": -2.6}, "S 3p": {"electrons_per_atom": 4.8, "centre_eV": -2.15, "lower_mark_eV": -4.7, "upper_mark_eV": -0.8}}, "shares_within_0.3_eV_of_the_valence_band_top_percent": {"S 3p": 84, "Bi 6s": 13, "Bi 6p": 1, "the rest": 2}, "shares_within_0.3_eV_of_the_conduction_band_bottom_percent": {"S 3p": 49, "Sn 5s": 32, "Bi 6p": 8, "Sn 5p": 1, "the rest": 10}, "shares_of_the_highest_filled_state_percent": {"S 3p": 85, "Bi 6s": 14, "the rest": 1}, "shares_of_the_lowest_empty_state_percent": {"S 3p": 45, "Sn 5s": 30, "Bi 6p": 12, "Sn 5p": 1, "the rest": 12}}, "structure": {"cell": {"a": 6.916, "b": 11.818, "c": 7.842, "beta": 107.89}, "sites": [["K", "4g", 0, 0.1747, 0], ["Bi", "4h", 0, 0.3318, 0.5], ["Sn", "2c", 0, 0, 0.5], ["S", "4i", 0.2287, 0, 0.299], ["S", "8j", 0.2257, 0.1547, 0.7033]], "relaxed_in": "r²SCAN+rVV10", "starting_structure": "a calculated one from the Alexandria database"}, "ground_state": {"method": "r²SCAN+rVV10", "program": "our DFT code", "energy_above_hull_meV_per_atom": 14, "magnetic_order": "none"}, "notes_on_the_results": {"notes": ["Part of Bi 6p lies far down, among the s bands, which pull its lower mark down to −11.9 eV, and can pull its centre too, which comes out at −4.19 eV, so neither is given as a value.", "Part of Sn 5p lies far down, among the s bands, which pull its lower mark down to −12.9 eV, and can pull its centre too, which comes out at −6.18 eV, so neither is given as a value.", "The highest energy at which K 3p holds most of the states is −13.17 eV, with no empty range between that and the next filled states.", "The remaining notes are on the crystal's structure and ground state.", "Spin–orbit coupling narrows the gap in r²SCAN+rVV10 little, if at all. In our tests on such compounds of Pb, Bi or Po, that gap was typically 20 to 30% narrower than HSE06's, which may itself be too wide."]}, "run_times": {"this_property": ["Our DFT code, r²SCAN+rVV10 single point with density of states (11 atoms, 100 k-points, 800-point k-mesh for the density of states): 22 s on 16 vCPUs (AMD EPYC)."]}}